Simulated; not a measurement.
{"material": "Pca2₁ HfO₂(210) on Fm-3m Pt(111)", "what": "A dielectric film's permittivity, and the inverse capacitance of its ideal interface, calculated in r²SCAN+rVV10", "check_against_measurements": "The interface capacitance from this method failed its check against measurements, so it is only an ideal, abrupt interface's and shouldn't be taken for a real device's. On six measured capacitors it did worse than guessing, being about 60 m²/F too low for two of amorphous Al₂O₃, for which sapphire stood in, and from 7 too low to 9 too high for the others. The permittivities were far better than guessing, but also missed the bars that were set beforehand: the static one through a few crystals with soft modes, and the electronic one narrowly.", "cell": {"method": "Both lattices are from r²SCAN+rVV10 in VASP, and the electrode is strained to fit the film. This is the pair's smallest fit, whose faces needn't be those that would grow. The learned potential PET-MAD, with D3's dispersion, relaxed 32 placings and chose the endings and how the two lie. r²SCAN+rVV10 in our DFT code then relaxed the stack to 0.01 eV/Å, within any symmetry that it nearly had, and with the electrode's last 3 Å held where that potential left it. The DFT runs have no spin. It wasn't searched for unstable modes, and nothing tests whether the two would react.", "film": {"bulk_lattice_lengths_A": [5.223, 5.015, 5.037], "atoms": 120, "thickness_between_outer_atoms_A": 22.6, "plane_at_the_interface_before_relaxing": "2 O and 2 Hf"}, "electrode": {"bulk_lattice_lengths_A": [3.935, 3.935, 3.935], "atoms": 40, "thickness_between_outer_atoms_A": 8.9, "plane_at_the_interface_before_relaxing": "8 Pt", "strain_in_the_plane": "+4.5% and +1.6%"}, "shortest_distance_across": "2.03 Å, from the electrode's Pt to the film's O"}, "definitions": "The permittivity is along the film's normal. For a film of thickness t, 1/C per area is t/(ε ε₀) plus this one interface's inverse capacitance, and a capacitor's other interface adds its own. t counts from where the film would begin if all its atoms had the density of its middle, and each Å by which that plane is moved into the film adds 11.29/ε m²/F. A negative value only means that the film acts thinner than t. The added oxide thickness is the same quantity in Å of SiO₂. The electrode's imperfect screening is included. A small part of that, the Fermi level's rise within its bands, was worked out from its levels outside the program. Here t counts from 1.46 Å above the electrode's highest atom. Our DFT code's own output counts t from the input's dielectric_boundary, midway between the two sides, and lacks that small part, so it prints another value.", "with_relaxed_ions": {"method": "r²SCAN+rVV10, on 5×3 k-points with 0.15 eV of Gaussian smearing. A charged sheet over the film draws in 3×10¹² electrons per cm², and the values come from a straight line through the potential's change in the film. The ions relax in its field, at 0 K, with the film free along its normal and in shear but clamped in its plane. Constant forces cancel those that the first relaxation left.", "program": "Our DFT code (PAW, 500 eV)", "known_error": "The permittivity was a median of 4% from measurements at room temperature, on 39 crystals, but four of the five measured above 30 came out 18 to 110% too high. The inverse capacitance failed its check, and in trials on about 40 stacks a thicker film, a tighter relaxation or an electrode's finer k-mesh moved it by up to 0.8 m²/F, but for one that then fell into another structure.", "errors_from_the_lines_bend_and_any_leak_alone": {"permittivity": 0.1, "inverse_capacitance_m2_per_F": 0.05}, "static_permittivity": 19.6, "inverse_interface_capacitance_m2_per_F": 0.7, "added_oxide_thickness_A": 0.2}, "with_frozen_ions": {"method": "r²SCAN+rVV10, on 5×3 k-points with 0.15 eV of Gaussian smearing. A charged sheet over the film draws in 3×10¹² electrons per cm², and the values come from a straight line through the potential's change in the film. The ions are frozen.", "program": "Our DFT code (PAW, 500 eV)", "known_error": "The permittivity was 5% too high on average, against 36 measured crystals. This inverse capacitance wasn't compared with measurements. A k-mesh twice as fine moved it by up to 0.3 m²/F on ten electrodes. VASP repeated it within 0.5 on five of the six stacks that had a value in both codes.", "errors_from_the_lines_bend_and_any_leak_alone": {"permittivity": 0.001, "inverse_capacitance_m2_per_F": 0.009}, "electronic_permittivity": 4.7, "inverse_interface_capacitance_m2_per_F": 0.9, "added_oxide_thickness_A": 0.3}, "bulk_crystal": {"method": "The dielectric response of the film's bulk crystal in r²SCAN+rVV10, along the film's normal, at 0 K and in a fixed cell", "program": "our DFT code", "known_error": "Against measurements, the electronic value was 5% too high on average (41 crystals). The static one was a median of 5% off (43), but up to 60% too high where a mode is soft, and over three times too high in rutile.", "pressure_at_this_lattice_GPa": 0.8, "static_permittivity": 19.4, "electronic_permittivity": 4.71}, "structure": {"about": "As relaxed above. The first 120 atoms are the film's.", "cell_in_the_plane_A": [[5.037, 0.0], [0.0, 11.308]], "symbols": "O Hf Hf O O O O O O Hf Hf O O Hf Hf O O O O O O Hf Hf O O Hf Hf O O O O O O Hf Hf O O Hf Hf O O O O O O Hf Hf O O Hf Hf O O O O O O Hf Hf O O Hf Hf O O O O O O Hf Hf O O Hf Hf O O O O O O Hf Hf O O Hf Hf O O O O O O Hf Hf O O Hf Hf O O O O O O Hf Hf O O Hf Hf O O O O O O Hf Hf O Pt Pt Pt Pt Pt Pt Pt Pt Pt Pt Pt Pt Pt Pt Pt Pt Pt Pt Pt Pt Pt Pt Pt Pt Pt Pt Pt Pt Pt Pt Pt Pt Pt Pt Pt Pt Pt Pt Pt Pt", "positions_A": "0.82 8.59 39.30; 1.97 7.26 38.48; 0.06 1.55 38.66; 1.08 3.08 39.32; 1.28 -0.04 38.53; 3.84 11.14 38.38; 0.83 5.65 38.34; 3.34 5.61 38.25; 3.35 2.29 37.94; 2.17 4.00 37.91; 0.05 9.67 37.80; 3.38 8.40 37.60; 0.82 1.81 36.84; 2.54 0.46 36.95; 4.74 5.90 36.65; 0.90 7.77 36.79; 1.06 4.31 36.21; 3.59 4.23 36.00; 1.25 10.28 36.11; 3.78 10.24 35.92; 3.09 6.67 35.61; 2.53 8.61 35.58; 4.90 2.76 35.26; 3.18 1.58 35.30; 0.55 6.11 34.59; 2.35 5.01 34.51; -0.05 10.46 34.24; 0.63 1.05 34.23; 1.20 8.76 33.97; 3.72 8.69 33.77; 1.15 3.46 33.72; 3.66 3.37 33.55; 3.15 11.08 33.31; 2.44 1.67 33.30; -0.08 7.17 33.00; 3.11 6.09 32.97; 0.63 10.51 32.22; 2.45 9.41 32.20; -0.09 3.58 31.90; 0.61 5.49 31.90; 1.18 1.89 31.61; 3.70 1.81 31.45; 1.18 7.91 31.43; 3.70 7.83 31.27; 3.13 4.23 30.98; 2.44 6.13 30.96; -0.07 0.32 30.67; 3.14 10.51 30.66; 0.61 3.65 29.89; 2.44 2.54 29.89; -0.08 8.04 29.59; 0.62 9.94 29.56; 1.17 6.34 29.29; 3.69 6.26 29.13; 1.18 1.04 29.09; 3.70 0.96 28.94; 3.13 8.67 28.67; 2.44 10.58 28.64; -0.08 4.76 28.34; 3.13 3.65 28.33; 0.61 8.10 27.57; 2.44 6.99 27.56; -0.08 1.17 27.26; 0.61 3.08 27.24; 1.18 10.79 26.96; 3.70 10.71 26.81; 1.18 5.49 26.78; 3.69 5.41 26.62; 3.13 1.81 26.35; 2.44 3.71 26.32; -0.08 9.21 26.02; 3.13 8.10 26.01; 0.61 1.24 25.25; 2.44 0.13 25.24; -0.08 5.62 24.95; 0.61 7.52 24.92; 1.18 3.92 24.64; 3.70 3.84 24.48; 1.18 9.94 24.46; 3.70 9.86 24.30; 3.14 6.25 24.01; 2.44 8.16 24.00; -0.08 2.34 23.70; 3.13 1.23 23.69; 0.62 5.68 22.93; 2.44 4.57 22.91; -0.08 10.07 22.61; 0.63 0.66 22.60; 1.17 8.39 22.34; 3.68 8.29 22.17; 1.18 3.08 22.15; 3.70 2.97 21.95; 3.14 10.70 21.68; 2.43 1.29 21.66; 4.93 6.77 21.40; 3.12 5.66 21.35; 0.64 10.16 20.59; 2.41 9.02 20.62; -0.07 3.19 20.29; 0.59 5.09 20.27; 1.20 1.54 20.01; 3.72 1.40 19.77; 1.14 7.51 19.89; 3.65 7.46 19.68; 3.22 3.85 19.30; 2.39 5.75 19.31; -0.06 -0.09 18.99; 3.21 10.03 19.02; 0.75 3.29 18.25; 2.49 2.11 18.21; 4.86 7.64 18.06; 0.73 9.46 17.96; 1.09 6.12 17.68; 3.63 5.95 17.64; 1.25 0.61 17.63; 3.72 0.49 17.17; 3.50 8.53 16.79; 2.40 10.23 17.10; 4.87 4.55 17.03; 3.32 3.23 16.74; 0.07 3.07 6.00; 3.44 5.89 8.20; 4.34 4.46 10.33; 0.10 3.04 12.52; 3.41 3.09 14.72; 0.07 5.90 6.00; 3.44 8.72 8.20; 4.31 7.32 10.32; 0.13 5.90 12.45; 3.50 5.87 14.65; 2.59 4.48 6.00; 0.92 7.31 8.20; 1.81 5.90 10.33; 2.67 4.46 12.44; 0.99 4.50 14.64; 0.07 8.72 6.00; 3.44 0.24 8.20; 4.29 10.14 10.37; 0.12 8.71 12.51; 3.55 8.63 14.75; 2.59 7.31 6.00; 0.92 10.13 8.20; 1.78 8.76 10.35; 2.66 7.34 12.46; 1.01 7.28 14.68; 0.07 0.24 6.00; 3.44 3.07 8.20; 4.28 1.64 10.35; 0.12 0.23 12.52; 3.66 0.31 14.89; 2.59 10.14 6.00; 0.92 1.65 8.20; 1.78 0.23 10.37; 2.71 10.15 12.57; 1.06 10.12 14.67; 2.59 1.66 6.00; 0.92 4.48 8.20; 1.78 3.03 10.36; 2.67 1.63 12.54; 1.03 1.63 14.70"}, "run_times": ["structure search with the learned potential PET-MAD and D3 (160 atoms): 360 s on 16 vCPUs (Intel Xeon).", "r²SCAN+rVV10 relaxation of the stack in our DFT code (160 atoms): 837 s on 32 vCPUs (AMD EPYC).", "r²SCAN+rVV10 gating of the stack with frozen ions in our DFT code (160 atoms): 1,219 s on 32 vCPUs (AMD EPYC).", "r²SCAN+rVV10 gating of the stack with relaxed ions in our DFT code (160 atoms): 3,575 s on 60 vCPUs (Intel Xeon).", "r²SCAN+rVV10 dielectric response of the bulk crystal in our DFT code (12 atoms): 57 s on 16 vCPUs (AMD EPYC)."]}